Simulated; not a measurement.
{"title": "Diffusion of N through Ta₂AlC, as an interstitial", "series": ["Light impurities in Ta₂AlC, between the sites", "N in conducting carbides, between the sites"], "method": "Plane-wave PAW DFT in VASP 6.6.1, in a neutral periodic cell of the ideal crystal, of fixed size, with no spin–orbit coupling. The supercells have no spin, though PBEsol tested the guest's main structures for a moment. The learned potentials PET-OMat-S 1.0 and PET-MAD-S 1.6 proposed structures and shaped the optimiser's steps, and give none of the values. r²SCAN relaxed them with quicker settings: a coarse 2×2×2 k-mesh, a smearing of 0.2 eV, a cutoff of 400 eV, and softer PAW datasets, some with fewer semicore shells. Those also gave the guest's force constants, by central differences with the host held still. Its final energies are single points at 500 eV, with the recommended or harder datasets, on a 5×5×4 mesh in the coarse mesh's density (Harris's energy), extrapolated from a smearing of 0.1 eV to none. For those each structure was given any symmetry that it had within 0.1 Å, and stretched to those datasets' lattice, which was relaxed at 800 eV. r²SCAN+rVV10, PBEsol and RPBE gave single points at those structures on the coarse mesh, stretched to each one's own lattice (for r²SCAN+rVV10 only to first order, by the pressure), and take r²SCAN's correction for the mesh and its force constants. Each relaxed its own gases and elements.", "search": "Between them the potentials found 48 forms and tried 138 paths. r²SCAN's runs on those that could matter numbered 32 for single points, 1 for relaxations and 4 for searches for saddles. Each new saddle that converged was followed down to its ends. Twenty random cases were searched again, harder and from another seed but with the same potentials. They gave no path that was over 0.02 eV (1%) lower. The guest may push out a host atom that stays near, but the crystal has no other defect. In a real film, grain boundaries are often much faster than the lattice.", "definitions": "A migration barrier is the highest saddle of the lowest path found on which the guest can travel without end in those directions, over its lowest form. Directions are on the conventional cell's three axes. The diffusivity is a lone interstitial's, from harmonic transition-state theory for each hop found, summed over the crystal's network of them. It counts only the guest's own vibrations, and leaves out the host's, tunnelling, recrossing, expansion, melting and changes of phase. The theory fails where a barrier is under a few kT, and an error of 0.1 eV is 0.75 decades at 400 °C. The activation energy and D₀ are those of the tangent to ln D against 1/kT. The permeability is the interstitials' steady flux times a film's thickness, with 1 bar of each named gas on one side and no guest on the other. It assumes a dilute solution, surfaces in equilibrium with the gases, and that no compound of the guest forms, so under a reactive gas it's only a coefficient, to be scaled down to the guest's real activity. A relaxation volume is the defect's swelling of the crystal at a fixed shape: the rise in the cell's pressure times its volume, over the bulk modulus for an even scaling of the perfect crystal. A free crystal's can differ much where the crystal is anisotropic or its atoms shift under pressure, and a small one even in sign. The strain energy is roughly what the even swelling would release, and hasn't been taken off.", "known_errors": "The main method was set against measurements of B, C, N or O in compounds: 1 of its activation energies was off by 8% (0.17 eV too high). That had too few cases for a verdict. Any other quantity here is unchecked. In tests, a still finer mesh moved barriers by up to 0.04 eV (3%) in eight cases, harder datasets at 600 eV by up to 0.01 eV (1%) in six, and a self-consistent density by as much in five. The fine mesh's own correction can be 0.2 eV (about 10%), so the path that the coarse one chose may not be quite the lowest. The cell's size wasn't tested. Relaxation volumes come from the coarse mesh, and were up to 12% off for five interstitials, and probably about 20% for copper's vacancy, though one doubtful test gave 50%. A hop that seemed to lie well under the highest had only one single point, which can miss its top.", "host": {"name": "Ta₂AlC", "structure": "layered MAX phase", "space_group": "P6_3/mmc (194)", "r²SCAN lattice constants, Å": [3.078, 3.078, 13.936], "r²SCAN bulk modulus, under a uniform stretch with no relaxation, GPa": 236, "supercell": "128 sites, about 12 Å or more from their images", "formation energy, eV per atom": {"r²SCAN": -0.61, "r²SCAN+rVV10": -0.61, "PBEsol": -0.58, "RPBE": -0.56}, "r²SCAN mean Bader charges, e": {"Ta": 0.97, "Al": -0.05, "C": -1.9}}, "traps": "In r²SCAN, the C vacancy binds this guest by 0.98 eV. Such traps lower the effective diffusivity, but not the steady permeation by interstitials.", "values": {"migration barrier within the (0 0 1) plane, eV": {"static": {"r²SCAN": 2.78, "r²SCAN+rVV10": 2.8, "PBEsol": 2.62, "RPBE": 2.51}, "with zero-point energies": {"r²SCAN": 2.75, "r²SCAN+rVV10": 2.76, "PBEsol": 2.58, "RPBE": 2.48}}, "migration barrier in all three dimensions, eV": {"static": {"r²SCAN": 6.51, "r²SCAN+rVV10": 6.57, "PBEsol": 6.22, "RPBE": 6.0}, "with zero-point energies": {"r²SCAN": 6.49, "r²SCAN+rVV10": 6.56, "PBEsol": 6.21, "RPBE": 5.99}}, "agreement": "r²SCAN, r²SCAN+rVV10, PBEsol and RPBE put the lowest static barrier from 2.51 to 2.80 eV, a spread of 10% of r²SCAN's value.", "diffusivity in the fastest direction": {"direction, in r²SCAN at 400 °C": "within the (0 0 1) plane", "log₁₀ D, with D in m²/s": {"100 °C": {"r²SCAN": -43.3, "r²SCAN+rVV10": -43.5, "PBEsol": -41.1, "RPBE": -39.7}, "400 °C": {"r²SCAN": -26.6, "r²SCAN+rVV10": -26.7, "PBEsol": -25.4, "RPBE": -24.6}, "800 °C": {"r²SCAN": -18.8, "r²SCAN+rVV10": -18.9, "PBEsol": -18.1, "RPBE": -17.6}}, "activation energy at 400 °C, eV": {"r²SCAN": 2.77, "r²SCAN+rVV10": 2.79, "PBEsol": 2.61, "RPBE": 2.51}, "log₁₀ D₀ at 400 °C, with D₀ in m²/s": {"r²SCAN": -5.8, "r²SCAN+rVV10": -5.8, "PBEsol": -5.8, "RPBE": -5.8}}, "diffusivity in the slowest direction": {"direction, in r²SCAN at 400 °C": "along [0 0 1]", "log₁₀ D, with D in m²/s": {"100 °C": {"r²SCAN": -93.0, "r²SCAN+rVV10": -93.8, "PBEsol": -89.1, "RPBE": -86.2}, "400 °C": {"r²SCAN": -53.8, "r²SCAN+rVV10": -54.3, "PBEsol": -51.7, "RPBE": -50.0}, "800 °C": {"r²SCAN": -35.7, "r²SCAN+rVV10": -35.9, "PBEsol": -34.3, "RPBE": -33.3}}, "activation energy at 400 °C, eV": {"r²SCAN": 6.51, "r²SCAN+rVV10": 6.57, "PBEsol": 6.22, "RPBE": 6.0}, "log₁₀ D₀ at 400 °C, with D₀ in m²/s": {"r²SCAN": -5.1, "r²SCAN+rVV10": -5.1, "PBEsol": -5.1, "RPBE": -5.1}}, "log₁₀ of the permeability in the fastest direction, in atoms m⁻¹ s⁻¹": {"under N₂": {"100 °C": {"r²SCAN": 1.9, "r²SCAN+rVV10": 3.5, "PBEsol": 3.6, "RPBE": -3.5}, "400 °C": {"r²SCAN": 9.0, "r²SCAN+rVV10": 9.9, "PBEsol": 9.9, "RPBE": 6.0}, "800 °C": {"r²SCAN": 12.3, "r²SCAN+rVV10": 12.9, "PBEsol": 12.9, "RPBE": 10.4}}, "under NH₃ and H₂": {"100 °C": {"r²SCAN": -1.4, "r²SCAN+rVV10": 0.2, "PBEsol": -3.0, "RPBE": -4.6}, "400 °C": {"r²SCAN": 9.7, "r²SCAN+rVV10": 10.6, "PBEsol": 8.9, "RPBE": 7.9}, "800 °C": {"r²SCAN": 15.1, "r²SCAN+rVV10": 15.6, "PBEsol": 14.5, "RPBE": 13.9}}}}, "the lowest form, in r²SCAN": {"form": "The guest lies 1.78 Å from the nearest site, which is one of Al.", "guest's nearest atoms' distances, Å": {"Al": [1.93, 1.93, 1.93], "Ta": [2.12, 2.12]}, "guest's Bader charge, e": -2.27, "guest's Bader volume, Å³": 13.2, "quanta of the guest's vibrations, meV": [72, 72, 75], "relaxation volume, Å³": 2.2, "strain energy of the fixed cell, eV": 0.0, "atoms around the guest (x y z from it, Å)": "Al 0.00 1.93 0.00; Al -1.67 -0.96 0.00; Al 1.67 -0.96 0.00; Ta 0.00 0.00 -2.12; Ta 0.00 0.00 2.12; Al -3.07 1.77 0.00; Al 3.07 1.77 0.00; Al 0.00 -3.54 0.00"}, "the highest saddle for travel within the (0 0 1) plane, in r²SCAN": {"on a hop in which": "the guest moves 2.0 Å", "form": "The guest lies 1.65 Å from the nearest site, which is one of Al.", "guest's nearest atoms' distances, Å": {"Al": [1.87, 1.87], "Ta": [2.04]}, "guest's Bader charge, e": -2.07, "guest's Bader volume, Å³": 13.6, "quanta of the guest's vibrations across the path, meV": [67, 81], "relaxation volume, Å³": 4.3, "strain energy of the fixed cell, eV": 0.01, "atoms around the guest (x y z from it, Å)": "Al -0.99 1.48 -0.59; Al 0.79 -1.59 -0.59; Ta -0.99 -0.57 1.69; Al 2.12 1.22 -0.62; Ta 0.55 2.09 1.65; Ta 2.09 -0.57 1.65; Ta -0.92 -0.53 -2.79; C 0.58 0.33 2.93; Al -2.67 -1.54 -0.57"}, "the highest saddle for travel in all three dimensions, in r²SCAN": {"on a hop in which": "an atom of C moves 2.29 Å", "form": "The guest is on a site of C, 0.13 Å from its centre. Site with no atom of its own within 0.7 Å: C (3.2 Å from the guest). An atom of C (3.5 Å from the guest) lies off the sites, or shares one. An atom of C (3.9 Å from the guest) lies off the sites, or shares one.", "guest's nearest atoms' distances, Å": {"Ta": [2.11, 2.11, 2.17, 2.18, 2.21, 2.21]}, "guest's Bader charge, e": -1.77, "guest's Bader volume, Å³": 9.6, "quanta of the guest's vibrations, meV": [64, 66, 80], "relaxation volume, Å³": 9.9, "strain energy of the fixed cell, eV": 0.04, "atoms around the guest (x y z from it, Å)": "Ta 1.36 -0.91 -1.33; Ta -1.46 0.90 1.23; Ta 0.09 -1.80 1.21; Ta 1.60 0.87 1.20; Ta 0.08 1.76 -1.32; Ta -1.50 -0.92 -1.33; C -2.96 -0.01 -0.02; C -1.45 2.65 -0.04; C -1.45 -2.70 -0.06; C 1.63 2.65 -0.06; C 1.62 -2.69 -0.10; C 3.18 -0.28 -1.40"}, "path": {"about": "These hops can be repeated without end, with any steps between forms that differ by under 0.35 Å, which are taken to have no barrier and aren't listed. Energies here are r²SCAN's with the quicker settings, which can be 0.1 eV or more off, over form A, which is the lowest. A form with no energy wasn't fully relaxed in DFT, and its shape may be a learned potential's.", "forms": {"A": {"energy, eV": 0.0, "form": "The guest lies 1.78 Å from the nearest site, which is one of Al.", "guest's nearest atoms' distances, Å": {"Al": [1.93, 1.93, 1.93], "Ta": [2.12, 2.12]}}, "B": {"energy, eV": null, "form": "The guest lies 2.0 Å from the nearest site, which is one of Al.", "guest's nearest atoms' distances, Å": {"Al": [2.02, 2.02, 2.03], "Ta": [2.19, 2.19, 2.19]}}}, "hops": [{"from": "A", "to": "B", "in which": "the guest moves 2.0 Å", "top, eV": 2.76}, {"from": "B", "to": "A", "in which": "the guest moves 2.0 Å", "top, eV": 2.76}]}, "notes_on_the_results": {"doubts": ["At a limiting saddle it's mostly the host's atoms that move, so its prefactor assumes a quantum of 20 meV for them."]}, "run_times": ["a perfect crystal, relaxed in r²SCAN in VASP, 5 runs (1 to 8 atoms): 50 to 784 s each on 32 vCPUs (AMD EPYC, Intel Xeon).", "a perfect crystal, relaxed in PBEsol in VASP, 4 runs (1 to 8 atoms): 27 to 332 s each on 32 vCPUs (AMD EPYC, Intel Xeon).", "a perfect crystal, relaxed in RPBE in VASP, 4 runs (1 to 8 atoms): 27 to 496 s each on 32 vCPUs (AMD EPYC, Intel Xeon).", "a perfect crystal, relaxed in r²SCAN+rVV10 in VASP, 4 runs (1 to 8 atoms): 52 to 766 s each on 32 vCPUs (AMD EPYC, Intel Xeon).", "a reference gas, relaxed in r²SCAN in VASP, with its vibrations, 3 runs (2 to 4 atoms): 197 to 542 s each on 16 vCPUs (AMD EPYC).", "a reference gas, relaxed in PBEsol in VASP, with its vibrations, 3 runs (2 to 4 atoms): 131 to 211 s each on 16 vCPUs (AMD EPYC).", "a reference gas, relaxed in RPBE in VASP, with its vibrations, 3 runs (2 to 4 atoms): 90 to 210 s each on 16 vCPUs (AMD EPYC).", "a reference gas, relaxed in r²SCAN+rVV10 in VASP, with its vibrations, 3 runs (2 to 4 atoms): 550 to 1,448 s each on 16 vCPUs (AMD EPYC).", "single points in r²SCAN and r²SCAN+rVV10 in VASP, with Bader charges by critic2, and r²SCAN's levels on the fine mesh, 4 runs (128 to 129 atoms): 3,899 to 7,686 s each on 32 vCPUs (AMD EPYC, Intel Xeon).", "a PBEsol single point in VASP, on the coarse mesh, 4 runs (128 to 129 atoms): 675 to 748 s each on 16 vCPUs (AMD EPYC, Intel Xeon).", "a RPBE single point in VASP, on the coarse mesh, 4 runs (128 to 129 atoms): 806 to 1,405 s each on 16 vCPUs (AMD EPYC).", "a search for forms and paths with the learned potential PET-OMat-S 1.0, which only proposes structures (129 atoms): 2,518 s on 8 vCPUs (AMD EPYC).", "a search for forms and paths with the learned potential PET-MAD-S 1.6, which only proposes structures (129 atoms): 1,376 s on 8 vCPUs (Intel Xeon).", "the choice of the next runs, with any further paths from the learned potential PET-OMat-S 1.0, 6 runs: 2 to 6 s each on 4 vCPUs (AMD EPYC, Intel Xeon).", "a r²SCAN single point in VASP, to screen a proposed structure, 32 runs (129 atoms): 712 to 1,836 s each on 16 vCPUs (AMD EPYC, Intel Xeon).", "a r²SCAN relaxation in VASP, with the guest's force constants (129 atoms): 2,536 s on 32 vCPUs (Intel Xeon).", "a r²SCAN search for a saddle in VASP, with the guest's force constants and a descent to its ends, 3 runs (129 atoms): 1,596 to 6,972 s each on 32 vCPUs (AMD EPYC, Intel Xeon).", "a r²SCAN search for a saddle in VASP, from an elastic band, with the guest's force constants and a descent to its ends (129 atoms): 13,539 s on 32 vCPUs (AMD EPYC).", "PBEsol single points in VASP, with and without spin, 2 runs (129 atoms): 1,413 to 2,209 s each on 16 vCPUs (AMD EPYC)."]}